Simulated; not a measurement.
{"formula": "HfFeAl", "space_group": "Imma", "property": "plasma frequency and Fermi velocity", "method": {"name": "r²SCAN", "program": "The DFT code and BoltzTraP2 26.3.1", "known_error": "In our tests on 28 metals, its plasma frequencies missed the measured ones by 13% in the median and were mostly too high, most of all in the magnets Fe and FeSn, at 1.7 and 2.6 times the measured."}, "notes": ["BoltzTraP2 interpolated the bands from 865 irreducible k-points. The sums over the Fermi surface are at 300 K, without spin–orbit coupling. The plasma frequency is Drude's, unscreened. All electrons are taken to have one mean free path λ, which isn't calculated. Correlations that make electrons heavier are left out.", "These are the figures of the magnetic order that is given, and can change much with that order.", "The remaining notes are on the crystal's structure and ground state.", "r²SCAN puts the magnetic metals Cr, Fe and Co too low in energy beside many of their compounds, so one that has been made can seem unstable, most of all where that element is among its competing phases.", "r²SCAN can give a metal moments that are too large, or that the real one lacks, and can choose the wrong order."], "values": {"plasma_frequency_eV": 3.9, "rms_fermi_velocity_1e5_m_per_s": 4.13, "resistivity_times_mean_free_path_1e-16_ohm_m2": 14.3, "lowest_plasma_frequency_eV": 3.05, "highest_plasma_frequency_eV": 4.41, "resistivity_times_mean_free_path_along_best_axis_1e-16_ohm_m2": 11.5, "resistivity_times_mean_free_path_along_worst_axis_1e-16_ohm_m2": 22.1, "spin_polarisation_of_current_percent": 16}, "structure": {"cell": {"a": 5.082, "b": 5.172, "c": 7.144}, "sites": [["Hf", "4e", 0, 0.25, 0.6196], ["Fe", "4c", 0.25, 0.25, 0.25], ["Al", "4a", 0, 0, 0]], "relaxed_in": "r²SCAN", "starting_structure": "a calculated one from the Alexandria database"}, "ground_state": {"method": "r²SCAN", "program": "dft", "energy_above_hull_meV_per_atom": 9, "magnetic_order": "ferromagnetic"}, "notes_on_the_results": {"notes": ["The plasma frequency is 4.41 eV along c, 4.10 along b and 3.05 along a, with a root mean square of 3.90.", "The resistivity times λ is 11.5 × 10⁻¹⁶ Ω m² along c, 13.0 along b and 22.1 along a, with a harmonic mean of 14.3.", "The mean plasma frequency is 2.97 eV for the majority spin and 2.53 eV for the minority spin, which add in squares. In these sums the two spins have 0.30 and 0.23 states per eV and atom, with root-mean-square velocities of 4.19 and 4.05 × 10⁵ m/s. With one relaxation time, the current's spin polarisation is 16%, in favour of the majority spin."]}, "run_times": {"this_property": ["r²SCAN single point with band energies, 5 runs (6 atoms, 1,024 k-points, spin-polarised): from 15 s (bands at 125 k-points) to 31 s (bands at 865 k-points) on 16 vCPUs (AMD EPYC), summing to 1.7 min.", "BoltzTraP2, band interpolation and Boltzmann transport, 3 runs (6 atoms, 10 bands): from 7 s (125 irreducible k-points) to 10 s (865 irreducible k-points) on 4 vCPUs (AMD EPYC), summing to 25 s.", "Together these used 28 vCPU-minutes."]}}